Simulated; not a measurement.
{"property": "core-level binding energies and their shifts (XPS)", "surface": "4H-SiC(0001), with one H on each top Si atom", "species": "What this step leaves on the surface.", "step": "Ligand exchange on a hydrogen-ended face, on 4H-SiC(0001), with one H on each top Si atom: MoO₂Cl₂ binds at Si–H and loses Cl as HCl", "equation": "Si–H* + MoO₂Cl₂ → Si–MoO₂Cl* + HCl", "notation": "A star marks what is bound to the surface.", "molecules": ["MoO₂Cl₂, dichlorodioxomolybdenum", "HCl, hydrogen chloride"], "structure_from": "r²SCAN+rVV10 in our DFT code relaxed it, after a search with a learned potential. In that functional the step's energy is +1.30 eV, where a negative one is downhill. That doesn't show that the step occurs, and the product may have lower forms.", "series": ["Core levels after a step on several surfaces: MoO₂Cl₂ binds at X–H and loses Cl as HCl, changing the surface"], "slab": "The slab was cut from the bulk crystal, with 4 bilayers and an H-capped back. The lowest bilayer and its H are held. Here its cell has 48 C, 48 Si, 23 H, Mo, 2 O and Cl in all, on 0.98 nm², which makes 1.02 of the added species per nm². It ends on a hexagonally stacked bilayer, which is one of this polytype's two sorts of terrace.", "definition": "A binding energy is the energy that takes one electron out of that atom's core shell, with the other electrons relaxed and the nuclei held, as in the main line of an X-ray photoelectron spectrum (XPS). It counts from the clean face's vacuum level, with the substrate's own lines held where they are on the clean face, as spectra are aligned in practice. A measured spectrum counts from the sample's Fermi level, and so lies several eV lower, so it's the distances between the lines here, the substrate's included, that compare with one. A shift is this line less the other, so that a positive one is a higher binding energy. Its initial-state part is the change in the depth of the shell's Kohn–Sham level without a hole, and its final-state part is the rest, which is negative where the hole is better screened. Satellites, multiplets and vibrations are left out.", "method": "Plane-wave PAW DFT in VASP 6.6.1, in r²SCAN, HSE06 and PBEsol, all on that one structure, with a cutoff of 450 eV, real-space projectors, Gaussian smearing of 0.05 eV, the Γ point, and the Coulomb kernel cut off across the vacuum. The PAW files are C, Si_GW, H, Mo_sv, O and Cl_GW. Each energy is the difference of two self-consistent total energies, with and without the hole (ΔSCF). The hole is spherical and has no spin, and the rest of the core is frozen. The runs have no spin. The electron leaves the slab. Our own classical correction turns the thin slab, with a hole in every cell, into a thick solid with one hole. It treats the hole as a charge in a layered dielectric (after Komsa and Pasquarello, Phys. Rev. Lett. 110, 095505, 2013), whose permittivity is the slab's own answer to a field in r²SCAN. With a hole the bands' fillings are held, with few or no empty bands, so VASP's warnings of too few bands and of their order are expected. The energy is minimised until a step gains under 3 meV, or for at most 16 steps (twice, if those still gain over 30), in PBEsol from the ground state's orbitals, and then in each other functional from the last one's. That aims at the state which grows out of the ground state, though where the hole pulls an empty level down, electrons can drift into it. Charges are Bader's, from critic2, and count the hole's own. They're only a rough guide to a shift, since a hole makes its atom's basin swell, and the border between two atoms of one element moves easily. So a species' gain of Bader electrons overstates what the hole draws from the slab, most of all where its atom is bonded to the surface. A bond here is a distance within about 0.4 Å of the sum of two covalent radii.", "scale": "", "known_errors": "Our lab check was on bare and ended faces of Si, Ge, diamond and SiC, small organic molecules on Si and Ge, and bare III–V faces. r²SCAN missed 31 measured shifts between two lines of one element in one sample by 0.12 eV on average, or 25% of their mean size (HSE06 by 0.12 eV and PBEsol by 0.14 eV), and by 0.6 at most, and had the right sign in 24 of the 25 of 0.2 eV or more. It missed 6 distances between lines of unlike elements by 0.17 eV on average, or 0.06% (HSE06 by 0.16 eV and PBEsol by 0.24 eV), and by 0.3 at most. In a change of those from one species or surface to another it missed by 0.23 eV, or 25% of the changes' mean size. That met our own marks. It had no case like this one, with such a species on this sort of substrate, so these values' errors may be larger. A transition metal's own line in a compound is less sure: r²SCAN missed 6 measured shifts of Ti, Cr, Fe and Co between gases by 0.45 eV on average, or 18% (HSE06 by 0.30 eV). The scale of Mo is set in a metallic crystal, and carries over to other materials less well. On such scales r²SCAN's binding energies of gases were off from measurements by -0.1 to +0.1 eV for Sn, -1.2 to -0.3 eV for Ti, -1.1 to -0.3 eV for Cr, +0.3 to +0.4 eV for Fe and +0.2 to +0.9 eV for Co (at most 0.3%), and no other element was tested. A distance between such a line and another element's has that error too, and shifts between like compounds should be surer. On the molecules by which we chose the PAW files, r²SCAN's shifts differed on average from those of all-electron PySCF, whose whole core relaxes, by 0.17 eV for Mo (3%; 4 molecules; 0.04 eV in the final-state part alone), 0.09 eV for Cl (3%; 7 molecules; 0.03 eV in the final-state part alone), 0.03 eV for O (2%; 8 molecules; 0.05 eV in the final-state part alone), 0.18 eV for Si (7%; 6 molecules; 0.11 eV in the final-state part alone) and 0.05 eV for C (1%; 10 molecules; 0.03 eV in the final-state part alone). In tests on a few insulators and semiconductors, a line moved by 0.03 eV on average and 0.16 at most with the holes twice as far apart, at the same coverage (21 holes, in PBEsol); by 0.03 eV on average and 0.10 at most with a thicker slab (9 holes, in PBEsol); by 0.01 eV on average and 0.08 at most with a finer k-mesh (15 holes, in PBEsol); by 0.03 eV on average and 0.13 at most with a cutoff of 600 eV and exact projectors (9 holes, in r²SCAN). Between our thin slabs of one compound, the distance of the substrate's own lines from each other varies by up to about 0.4 eV (0.7 in SrTiO₃). No shift of a surface species from a free molecule was checked against measurements, and such a one also has the error of the face's vacuum level. The lines are for this coverage, and include the field of the species in the other cells. In three PBEsol tests outside metals, a quarter of the coverage moved a line by 0.14 to 0.37 eV, or 14 to 27% of the species' change to the vacuum level. A line also depends on its structure: bonds 0.02 Å shorter moved one molecule's Hf 4f by 0.22 eV.", "substrate": {"about": "Its own lines are of a hole on one atom near the clean slab's middle, which is only 4 Å under its outermost atoms, moved by their initial-state shifts to the mean of that element's atoms there.", "binding_energy_eV": {"Si 2p3/2": {"r²SCAN": 105.63, "HSE06": 105.64, "PBEsol": 105.58}, "C 1s": {"r²SCAN": 287.96, "HSE06": 288.04, "PBEsol": 288.17}}, "electronic_permittivity_in_the_slab's_middle_in_r²SCAN": 6.7, "change_of_the_vacuum_level_from_the_clean_face's_in_r²SCAN_eV": 0.38}, "lines": [{"line": "Mo 3d5/2", "atom": "Mo1", "which_is": "Mo in ClMoO2, bonded to 2 O and Cl, and to Si of the surface", "atoms_like_it_with_itself": 1, "bond_lengths_ang": {"O": [1.68, 1.68], "Cl": [2.26], "surface Si": [2.69]}, "height_over_the_clean_face's_outermost_heavy_atom_ang": 2.7, "doubt": "Its energy was slow to settle, probably as electrons drifted into a level that the hole pulls down. So every functional's value may include some or all of that transfer, and a measured line may be split, or lie higher. ", "binding_energy_eV": {"r²SCAN": 236.6, "HSE06": 237.14, "PBEsol": 236.22}, "shifts": [{"from": "free MoO2Cl2's Mo bonded to 2 O and 2 Cl", "eV": {"r²SCAN": -3.02, "HSE06": -3.13, "PBEsol": -2.92}, "initial-state_part_in_r²SCAN_eV": -0.96, "final-state_part_in_r²SCAN_eV": -2.06}], "in_r²SCAN": {"bader_charge_without_and_with_the_hole_e": [2.05, 1.69], "species'_gain_of_bader_electrons_with_the_hole": 0.61, "correction_for_the_hole's_images_already_included_eV": 3.43}}, {"line": "Cl 2p3/2", "atom": "Cl2", "which_is": "Cl in ClMoO2, bonded to Mo", "atoms_like_it_with_itself": 1, "bond_lengths_ang": {"Mo": [2.26]}, "height_over_the_clean_face's_outermost_heavy_atom_ang": 3.9, "binding_energy_eV": {"r²SCAN": 204.45, "HSE06": 204.47, "PBEsol": 204.49}, "shifts": [{"from": "free MoO2Cl2's Cl bonded to Mo", "eV": {"r²SCAN": -2.09, "HSE06": -2.12, "PBEsol": -2.08}, "initial-state_part_in_r²SCAN_eV": -0.58, "final-state_part_in_r²SCAN_eV": -1.51}], "in_r²SCAN": {"bader_charge_without_and_with_the_hole_e": [-0.5, 0.12], "species'_gain_of_bader_electrons_with_the_hole": 0.35, "correction_for_the_hole's_images_already_included_eV": 3.67}}, {"line": "O 1s", "atom": "O3", "which_is": "O in ClMoO2, bonded to Mo", "atoms_like_it_with_itself": 2, "bond_lengths_ang": {"Mo": [1.68]}, "height_over_the_clean_face's_outermost_heavy_atom_ang": 3.1, "doubt": "Its energy was slow to settle, probably as electrons drifted into a level that the hole pulls down. So every functional's value may include some or all of that transfer, and a measured line may be split, or lie higher. ", "binding_energy_eV": {"r²SCAN": 536.26, "HSE06": 536.27, "PBEsol": 536.39}, "shifts": [{"from": "free MoO2Cl2's O bonded to Mo", "eV": {"r²SCAN": -2.13, "HSE06": -2.18, "PBEsol": -2.08}, "initial-state_part_in_r²SCAN_eV": -0.42, "final-state_part_in_r²SCAN_eV": -1.71}], "in_r²SCAN": {"bader_charge_without_and_with_the_hole_e": [-0.77, -0.52], "species'_gain_of_bader_electrons_with_the_hole": 0.45, "correction_for_the_hole's_images_already_included_eV": 3.5}}, {"line": "Si 2p3/2", "atom": "Si4", "which_is": "surface Si bonded to 3 C, and to Mo of the species", "atoms_like_it_with_itself": 1, "bond_lengths_ang": {"C": [1.89, 1.89, 1.9], "species Mo": [2.69]}, "height_over_the_clean_face's_outermost_heavy_atom_ang": 0.0, "binding_energy_eV": {"r²SCAN": 105.32, "HSE06": 105.41, "PBEsol": 105.34}, "shifts": [{"from": "the substrate's own line", "eV": {"r²SCAN": -0.31, "HSE06": -0.23, "PBEsol": -0.24}, "initial-state_part_in_r²SCAN_eV": -0.14, "final-state_part_in_r²SCAN_eV": -0.17}], "in_r²SCAN": {"bader_charge_without_and_with_the_hole_e": [1.99, 1.02], "correction_for_the_hole's_images_already_included_eV": 3.18}}], "agreement_of_the_functionals": {"shifts_whose_sign_they_agree_on": 4, "shifts_whose_sign_they_disagree_on": 0, "their_mean_span": "0.11 eV, or 6% of the shifts' mean size"}, "clean_face's_top_atoms'_binding_energies_in_r²SCAN_eV": ["Si bonded to H and 3 C, 0.0 Å deep: 105.52"], "structure": {"about": "In Å, with z along the outward normal. The atoms with lines are numbered, and the rest of the species and the slab's nearest atoms follow.", "cell_ang": [[10.652, 0.0, 0.0], [-5.326, 9.225, 0.0], [0.0, 0.0, 24.0]], "atoms": ["Mo1 0.00 0.00 0.00", "Cl2 0.98 1.69 1.14", "O3 0.71 -1.48 0.36", "Si4 -0.08 -0.13 -2.69", "O -1.64 -0.12 0.36", "C -0.98 1.39 -3.35", "C 1.69 -0.15 -3.35", "C -0.97 -1.68 -3.32", "H 2.64 -1.69 -1.26", "H -2.78 1.44 -1.26", "H -0.09 -3.29 -1.24", "H -2.80 -1.73 -1.24", "H 2.59 1.37 -1.26", "H -0.11 2.92 -1.26", "Si 2.59 1.39 -2.75", "Si -0.09 2.93 -2.75", "Si 2.59 -1.69 -2.74", "Si -2.76 1.40 -2.74", "Si -2.76 -1.69 -2.73", "Si -0.09 -3.24 -2.73", "Si -0.97 -1.68 -5.23", "Si -0.97 1.39 -5.25", "Si 1.69 -0.15 -5.25", "C -0.08 -0.15 -5.88", "C 1.69 2.93 -3.36"]}, "run_times": ["the ground state of a slab in VASP, in PBEsol and then r²SCAN and then HSE06, with its answer to a field (123 atoms): 844 s on 16 vCPUs (AMD EPYC).", "a core hole of a slab in VASP, in PBEsol and then r²SCAN and then HSE06, 4 runs (123 atoms): 516 to 924 s each on 16 vCPUs (AMD EPYC)."]}